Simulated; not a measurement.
{"material": "NiAl on ZnO(0001)", "family": "contacts to zinc oxide and gallium oxide", "design": {"semiconductor": "ZnO", "face": "(0001)", "contact": "NiAl"}, "name": "NiAl on ZnO(0001)", "semiconductor": "ZnO", "semiconductor_face": "(0001)", "contact": "NiAl", "contact_structure": "CsCl type", "contact_space_group": "Pm-3m", "spin": "none, so any magnetic order is left out", "terminating_element": null, "segregated_element": null, "method": "Periodic cells of alternating semiconductor and contact, each with two interfaces and its own orientation of the contact, which takes the strain. The learned potential PET-MAD chose each cell's endings and arrangement. Our DFT code then relaxed all but the semiconductor's middle in r²SCAN (PAW, 480 eV). A barrier joins r²SCAN's Fermi level to the bulk's HSE06 band edges through the electrostatic potential in that middle, with spin–orbit coupling in the valence edge. It is the named face's, and the interface energy is the mean of that face's and the opposite one's. The interface energy is against the bulk semiconductor and the strained contact, whose strain energy is the learned potential's, at the chemical potentials given, which are in the middle of any range that is left free, and against the pure element for any added atoms. That with no reservoir has each cell at the potentials that favour it least, of those that the two crystals allow. A relaxation has settled once its forces are under 0.12 eV/Å and the next step promises under 0.03 eV, or once they are under 0.35 eV/Å and two steps have gained under 0.03 eV.", "check_against_measurements": {"summary": "This method failed its comparison with measurements on such contacts. Against published electron barriers of 28 contacts on ZnO and β-Ga₂O₃, it was 0.57 eV off (root mean square), and 0.28 eV too low on average. The difference between two contacts was 0.75 eV off, which is worse than the 0.25 eV of predicting none, as it makes barriers vary with the metal far more than measured ones do. Compounds and interface energies are unchecked. That comparison came before the search was made to favour stoichiometric faces, and a rerun of most of its cases was still worse than predicting none. The calculated gaps of ZnO and β-Ga₂O₃ are only 2.50 and 4.19 eV, against a measured 3.35 (as quoted in Allen's thesis, University of Canterbury, 2008) and 4.88 (as quoted by Mock et al., Physical Review B 96, 245205, 2017), so hole barriers are probably too low. So these values are this method's, and aren't known to be a real contact's.", "properties": {}}, "notes": ["on this polar face the barrier is rough, as the potential's slope in the semiconductor's middle is followed in a straight line to the face", "every interface is clean and at 0 K; the search lets the outer 3 to 4 Å of each crystal mix, which for a reactive metal can take up most or all of the contact, as that may be only 11 Å thick", "the search is short and can miss the lowest arrangement, and the barriers have no image lowering or band bending", "the k-mesh is shifted to leave out the zone's centre, so states at a band's very edge aren't sampled; a negative barrier means that the Fermi level lies in the band, and its size is rough", "VASP supplied the band edges' small steps from the k-mesh to the true extrema, and the spin–orbit shift", "in choosing the cells, any more or less O than a stoichiometric face has was priced at whichever end of the semiconductor's range of chemical potentials favours it least", "the search could add or remove outer atoms, so the element that meets the contact needn't be the one that usually ends this face"], "caution": "Some of these results are doubtful; see the notes after them.", "electron_barrier_eV": -0.53, "hole_barrier_eV": 3.03, "hse06_band_gap_eV": 2.5, "interface_energy_J_per_m2": -1.33, "interface_energy_with_no_reservoir_J_per_m2": 1.02, "values_are": "means over the cells", "cells_without_a_result": 0, "barrier_standard_error_eV": 0.17, "barrier_standard_error_is": "from these cells' scatter", "chemical_potentials_against_the_elements_eV": {"Zn": -1.64, "O": -1.64, "Ni": -0.68, "Al": -0.68}, "cells": [{"contact_face": "(100)", "contact_strains_percent": [-2.0, -5.7], "area_angstrom2": 45.4, "formula": "Al31Ni24O51Zn44", "electron_barrier_eV": -0.6, "hole_barrier_eV": 3.09, "interface_energy_J_per_m2": -2.06, "rough_electron_barrier_at_the_opposite_face_eV": -0.67, "depth_of_the_deepest_atom_whose_bonding_differs_from_the_bulks_angstrom": 5.3, "k_mesh": [6, 4, 1], "largest_force_eV_per_angstrom": 0.068, "relaxation_settled": true, "thickest_mixed_layer_angstrom": 1.2, "contact_atoms": 55, "contact_atoms_over_3.6_angstrom_from_the_semiconductors": 35, "structure_from_the_learned_potential": {"lattice_angstrom": [[0.0, 5.61, 0.0], [-8.097, -2.805, 0.0], [3.263, 1.596, 39.654]], "species": ["Al", "Al", "Al", "Al", "Al", "Al", "Ni", "Ni", "Ni", "Ni", "Ni", "Ni", "Al", "Al", "Al", "Al", "Al", "O", "O", "O", "O", "O", "Zn", "Al", "Zn", "Zn", "Zn", "O", "O", "O", "O", "O", "Zn", "Zn", "Zn", "Zn", "Zn", "O", "O", "O", "O", "O", "Zn", "Zn", "Zn", "Zn", "Zn", "O", "O", "O", "O", "O", "Zn", "Zn", "Zn", "Zn", "Zn", "O", "O", "O", "O", "O", "Zn", "Zn", "Zn", "Zn", "Zn", "O", "O", "O", "O", "O", "Zn", "Zn", "Zn", "Zn", "Zn", "O", "O", "O", "O", "O", "Zn", "Zn", "Zn", "Zn", "Zn", "Zn", "Zn", "O", "O", "Zn", "Zn", "O", "O", "O", "Zn", "Zn", "Zn", "Zn", "O", "O", "O", "O", "Zn", "O", "Zn", "Al", "Al", "O", "O", "O", "O", "O", "O", "Al", "Al", "Al", "Al", "Al", "Ni", "Ni", "Ni", "Ni", "Ni", "Ni", "Al", "Al", "Al", "Al", "Al", "Al", "Ni", "Ni", "Ni", "Ni", "Ni", "Ni", "Al", "Al", "Al", "Al", "Al", "Al", "Ni", "Ni", "Ni", "Ni", "Ni", "Ni"], "cartesian_positions_angstrom": [[-3.27, 0.033, -15.646], [-5.998, 0.036, -15.61], [-0.551, 0.032, -15.599], [-5.98, 2.831, -15.578], [-0.567, 2.844, -15.571], [-3.274, 2.836, -15.541], [-4.624, 1.365, -14.122], [-4.632, -1.322, -14.117], [-1.927, 4.298, -14.11], [-1.924, 1.389, -14.092], [-7.318, -1.369, -13.998], [-7.313, 1.44, -13.936], [-0.899, 2.873, -12.649], [-3.278, 0.007, -12.652], [-5.585, 2.818, -12.626], [-0.477, 0.07, -12.598], [-6.078, 0.008, -12.586], [-5.01, 2.777, -10.848], [-1.304, 2.766, -10.785], [-3.266, 0.006, -10.806], [-0.097, 0.182, -10.706], [-6.543, -0.117, -10.691], [-3.261, 1.93, -10.262], [-8.031, -0.95, -10.073], [-1.685, 4.649, -10.096], [-6.576, 1.832, -10.084], [-4.808, -1.014, -10.07], [-8.078, -0.939, -8.305], [-3.231, 1.886, -8.293], [-1.623, 4.674, -8.17], [-6.493, 1.862, -8.16], [-4.849, -0.944, -8.146], [-3.238, 0.039, -7.512], [-1.653, 2.8, -7.518], [-4.839, 2.781, -7.505], [-0.01, 5.59, -7.48], [-6.45, -0.001, -7.477], [-6.485, -0.002, -5.551], [-3.238, 0.009, -5.569], [-4.853, 2.8, -5.564], [-0.003, 0.01, -5.554], [-1.614, 2.802, -5.585], [-0.007, 1.874, -4.873], [-4.853, -0.938, -4.885], [-6.475, 1.874, -4.88], [-1.627, 4.672, -4.885], [-3.235, 1.87, -4.878], [0.0, 1.87, -2.929], [-4.858, -0.935, -2.929], [-6.478, 1.87, -2.929], [-1.619, 4.675, -2.929], [-3.239, 1.87, -2.929], [-6.478, 0.0, -2.296], [-3.239, 0.0, -2.296], [-4.858, 2.805, -2.296], [0.0, 0.0, -2.296], [-1.619, 2.805, -2.296], [-6.478, 0.0, -0.316], [-3.239, 0.0, -0.316], [-4.858, 2.805, -0.316], [0.0, 0.0, -0.316], [-1.619, 2.805, -0.316], [0.0, 1.87, 0.316], [-4.858, -0.935, 0.316], [-6.478, 1.87, 0.316], [-1.619, 4.675, 0.316], [-3.239, 1.87, 0.316], [0.0, 1.87, 2.296], [-4.858, -0.935, 2.296], [-6.478, 1.87, 2.296], [-1.619, 4.675, 2.296], [-3.239, 1.87, 2.296], [-6.478, 0.0, 2.929], [-3.239, 0.0, 2.929], [-4.858, 2.805, 2.929], [0.0, 0.0, 2.929], [-1.619, 2.805, 2.929], [-6.534, 0.013, 4.884], [-3.197, 0.021, 4.897], [-4.86, 2.836, 4.934], [0.006, -0.024, 4.977], [-1.625, 2.791, 4.939], [-0.025, 1.851, 5.543], [-4.86, -0.878, 5.654], [-6.447, 1.869, 5.428], [-1.627, 4.643, 5.554], [-3.252, 1.888, 5.547], [-3.497, -0.155, 7.649], [-6.195, -0.196, 7.64], [-8.03, -0.974, 7.582], [-3.213, 1.819, 7.595], [-0.087, -0.022, 8.17], [-4.759, 2.768, 8.276], [-6.471, 1.76, 8.087], [-1.69, 4.604, 7.624], [-4.809, -0.972, 8.869], [-1.575, 2.702, 8.234], [-6.529, 1.609, 10.162], [-4.915, -1.215, 10.74], [-1.654, 4.415, 10.749], [-0.114, -0.165, 10.298], [-1.602, 2.554, 10.326], [-4.856, 2.458, 10.572], [-6.557, -0.109, 11.117], [-3.205, 1.762, 11.146], [-3.262, -0.33, 11.388], [-0.178, 1.52, 11.241], [-6.612, 0.126, 12.85], [-3.171, -0.072, 13.165], [-2.593, 1.562, 13.107], [-7.786, -1.102, 13.243], [-4.965, 0.047, 13.616], [-2.0, 4.308, 13.665], [-7.079, 1.59, 13.678], [-4.579, 3.062, 14.047], [-2.773, 2.784, 14.379], [-0.443, 4.454, 14.802], [-5.564, 1.718, 14.842], [-8.139, -1.221, 15.026], [-5.22, -1.173, 15.143], [-1.4, 2.968, 16.438], [-6.767, 0.225, 16.475], [-1.359, 0.249, 16.522], [-6.766, 3.043, 16.509], [-4.069, 0.31, 16.583], [-4.001, 2.975, 16.661], [-8.132, 1.618, 17.976], [-2.708, 4.449, 18.006], [-5.395, -1.166, 18.025], [-8.115, -1.169, 18.023], [-5.425, 1.631, 18.052], [-2.691, 1.616, 18.091], [-1.346, 0.211, 19.541], [-4.063, 0.219, 19.557], [-6.767, 0.226, 19.518], [-1.35, 3.044, 19.526], [-4.058, 3.043, 19.562], [-6.773, 3.034, 19.505], [-8.1, 1.629, 21.056], [-2.706, 4.435, 21.052], [-5.424, -1.175, 21.051], [-8.106, -1.176, 21.06], [-2.701, 1.629, 21.05], [-5.415, 1.631, 21.042], [-1.363, 0.212, 22.572], [-4.063, 0.228, 22.559], [-6.752, 0.242, 22.576], [-1.366, 3.042, 22.576], [-4.063, 3.031, 22.542], [-6.749, 3.018, 22.582]]}, "structure_relaxed_in_r2scan": {"lattice_angstrom": [[0.0, 5.61, 0.0], [-8.097, -2.805, 0.0], [3.259, 1.594, 39.696]], "species": ["Al", "Al", "Al", "Al", "Al", "Al", "Ni", "Ni", "Ni", "Ni", "Ni", "Ni", "Al", "Al", "Al", "Al", "Al", "O", "O", "O", "O", "O", "Zn", "Al", "Zn", "Zn", "Zn", "O", "O", "O", "O", "O", "Zn", "Zn", "Zn", "Zn", "Zn", "O", "O", "O", "O", "O", "Zn", "Zn", "Zn", "Zn", "Zn", "O", "O", "O", "O", "O", "Zn", "Zn", "Zn", "Zn", "Zn", "O", "O", "O", "O", "O", "Zn", "Zn", "Zn", "Zn", "Zn", "O", "O", "O", "O", "O", "Zn", "Zn", "Zn", "Zn", "Zn", "O", "O", "O", "O", "O", "Zn", "Zn", "Zn", "Zn", "Zn", "Zn", "Zn", "O", "O", "Zn", "Zn", "O", "O", "O", "Zn", "Zn", "Zn", "Zn", "O", "O", "O", "O", "Zn", "O", "Zn", "Al", "Al", "O", "O", "O", "O", "O", "O", "Al", "Al", "Al", "Al", "Al", "Ni", "Ni", "Ni", "Ni", "Ni", "Ni", "Al", "Al", "Al", "Al", "Al", "Al", "Ni", "Ni", "Ni", "Ni", "Ni", "Ni", "Al", "Al", "Al", "Al", "Al", "Al", "Ni", "Ni", "Ni", "Ni", "Ni", "Ni"], "cartesian_positions_angstrom": [[-3.268, 0.033, -15.66], [-6.006, 0.04, -15.615], [-0.547, 0.037, -15.601], [-5.985, 2.837, -15.585], [-0.563, 2.848, -15.576], [-3.274, 2.844, -15.553], [-4.609, 1.368, -14.137], [-4.631, -1.306, -14.127], [-1.934, 4.305, -14.11], [-1.937, 1.386, -14.107], [-7.324, -1.365, -13.994], [-7.304, 1.449, -13.943], [-0.877, 2.869, -12.674], [-3.28, 0.004, -12.66], [-5.608, 2.822, -12.654], [-0.481, 0.061, -12.609], [-6.074, 0.011, -12.598], [-5.023, 2.778, -10.873], [-1.288, 2.775, -10.804], [-3.268, 0.003, -10.811], [-0.116, 0.179, -10.709], [-6.526, -0.122, -10.691], [-3.265, 1.928, -10.277], [-8.026, -0.951, -10.086], [-1.687, 4.645, -10.091], [-6.573, 1.828, -10.093], [-4.803, -1.02, -10.065], [-8.074, -0.938, -8.322], [-3.229, 1.884, -8.304], [-1.622, 4.671, -8.168], [-6.498, 1.864, -8.17], [-4.852, -0.947, -8.145], [-3.239, 0.038, -7.515], [-1.649, 2.796, -7.524], [-4.837, 2.777, -7.51], [-0.011, 5.598, -7.484], [-6.454, 0.0, -7.482], [-6.485, -0.005, -5.55], [-3.237, 0.006, -5.563], [-4.852, 2.796, -5.561], [-0.002, 0.008, -5.552], [-1.613, 2.798, -5.585], [-0.006, 1.872, -4.882], [-4.852, -0.941, -4.896], [-6.474, 1.872, -4.89], [-1.626, 4.67, -4.896], [-3.234, 1.869, -4.888], [0.0, 1.87, -2.929], [-4.858, -0.935, -2.929], [-6.478, 1.87, -2.929], [-1.619, 4.675, -2.929], [-3.239, 1.87, -2.929], [-6.478, 0.0, -2.296], [-3.239, 0.0, -2.296], [-4.858, 2.805, -2.296], [0.0, 0.0, -2.296], [-1.619, 2.805, -2.296], [-6.478, 0.0, -0.316], [-3.239, 0.0, -0.316], [-4.858, 2.805, -0.316], [0.0, 0.0, -0.316], [-1.619, 2.805, -0.316], [0.0, 1.87, 0.316], [-4.858, -0.935, 0.316], [-6.478, 1.87, 0.316], [-1.619, 4.675, 0.316], [-3.239, 1.87, 0.316], [0.0, 1.87, 2.296], [-4.858, -0.935, 2.296], [-6.478, 1.87, 2.296], [-1.619, 4.675, 2.296], [-3.239, 1.87, 2.296], [-6.478, 0.0, 2.929], [-3.239, 0.0, 2.929], [-4.858, 2.805, 2.929], [0.0, 0.0, 2.929], [-1.619, 2.805, 2.929], [-6.534, 0.019, 4.886], [-3.193, 0.019, 4.898], [-4.86, 2.842, 4.938], [0.01, -0.025, 4.968], [-1.626, 2.793, 4.931], [-0.028, 1.852, 5.549], [-4.857, -0.876, 5.627], [-6.446, 1.874, 5.447], [-1.616, 4.642, 5.564], [-3.25, 1.891, 5.556], [-3.462, -0.146, 7.659], [-6.202, -0.176, 7.627], [-8.026, -0.974, 7.573], [-3.2, 1.822, 7.59], [-0.086, -0.009, 8.204], [-4.733, 2.722, 8.363], [-6.466, 1.764, 8.077], [-1.675, 4.601, 7.62], [-4.813, -0.977, 8.81], [-1.557, 2.705, 8.261], [-6.54, 1.613, 10.182], [-4.918, -1.181, 10.709], [-1.641, 4.416, 10.778], [-0.109, -0.148, 10.298], [-1.597, 2.557, 10.32], [-4.836, 2.476, 10.509], [-6.54, -0.096, 11.131], [-3.202, 1.781, 11.17], [-3.267, -0.316, 11.364], [-0.196, 1.519, 11.293], [-6.592, 0.112, 12.87], [-3.172, -0.075, 13.142], [-2.598, 1.562, 13.098], [-7.784, -1.106, 13.236], [-4.948, -0.009, 13.616], [-2.003, 4.304, 13.639], [-7.069, 1.58, 13.681], [-4.575, 3.025, 14.095], [-2.761, 2.78, 14.393], [-0.449, 4.444, 14.808], [-5.596, 1.721, 14.888], [-8.152, -1.221, 15.017], [-5.225, -1.184, 15.153], [-1.411, 2.961, 16.428], [-6.772, 0.22, 16.477], [-1.369, 0.248, 16.517], [-6.783, 3.05, 16.525], [-4.067, 0.3, 16.589], [-3.992, 2.991, 16.67], [-8.139, 1.616, 17.976], [-2.704, 4.449, 18.016], [-5.404, -1.164, 18.025], [-8.127, -1.166, 18.028], [-5.433, 1.632, 18.033], [-2.695, 1.616, 18.095], [-1.354, 0.213, 19.544], [-4.076, 0.222, 19.548], [-6.772, 0.231, 19.508], [-1.358, 3.048, 19.529], [-4.066, 3.043, 19.552], [-6.776, 3.033, 19.492], [-8.106, 1.629, 21.064], [-2.711, 4.439, 21.058], [-5.432, -1.17, 21.059], [-8.11, -1.173, 21.064], [-2.707, 1.628, 21.057], [-5.425, 1.63, 21.048], [-1.368, 0.215, 22.601], [-4.068, 0.228, 22.568], [-6.758, 0.246, 22.61], [-1.369, 3.046, 22.606], [-4.068, 3.034, 22.54], [-6.754, 3.018, 22.606]]}}, {"contact_face": "(100)", "contact_strains_percent": [-1.0, -2.0], "area_angstrom2": 63.6, "formula": "Al41Ni32O64Zn56", "electron_barrier_eV": -0.44, "hole_barrier_eV": 2.94, "interface_energy_J_per_m2": -1.45, "rough_electron_barrier_at_the_opposite_face_eV": -0.24, "depth_of_the_deepest_atom_whose_bonding_differs_from_the_bulks_angstrom": 5.5, "k_mesh": [6, 2, 1], "largest_force_eV_per_angstrom": 0.071, "relaxation_settled": true, "thickest_mixed_layer_angstrom": 0.8, "contact_atoms": 73, "contact_atoms_over_3.6_angstrom_from_the_semiconductors": 45, "structure_from_the_learned_potential": {"lattice_angstrom": [[0.0, 5.61, 0.0], [-11.336, -2.805, 0.0], [0.591, -0.387, 36.586]], "species": ["Al", "Al", "Al", "Al", "Al", "Al", "Al", "Al", "Ni", "Ni", "Ni", "Ni", "Ni", "Ni", "Ni", "Ni", "Al", "Al", "Al", "Al", "Al", "Al", "Al", "Al", "O", "O", "O", "O", "O", "O", "O", "O", "Zn", "Zn", "Zn", "Zn", "Zn", "Zn", "Zn", "O", "O", "O", "O", "O", "O", "O", "Zn", "Zn", "Zn", "Zn", "Zn", "Zn", "Zn", "O", "O", "O", "O", "O", "O", "O", "Zn", "Zn", "Zn", "Zn", "Zn", "Zn", "Zn", "O", "O", "O", "O", "O", "O", "O", "Zn", "Zn", "Zn", "Zn", "Zn", "Zn", "Zn", "O", "O", "O", "O", "O", "O", "O", "Zn", "Zn", "Zn", "Zn", "Zn", "Zn", "Zn", "O", "O", "O", "O", "O", "O", "O", "Zn", "Zn", "Zn", "Zn", "Zn", "Zn", "Zn", "O", "O", "O", "O", "O", "O", "O", "Zn", "Zn", "Zn", "Zn", "Zn", "Zn", "Zn", "Zn", "Zn", "Zn", "O", "O", "O", "O", "O", "Zn", "O", "Zn", "O", "Zn", "Zn", "Al", "Al", "Al", "O", "O", "O", "O", "O", "O", "O", "Al", "Al", "Al", "Al", "Al", "Al", "Ni", "Ni", "Ni", "Ni", "Ni", "Ni", "Ni", "Ni", "Al", "Al", "Al", "Al", "Al", "Al", "Al", "Al", "Ni", "Ni", "Ni", "Ni", "Ni", "Ni", "Ni", "Ni", "Al", "Al", "Al", "Al", "Al", "Al", "Al", "Al", "Ni", "Ni", "Ni", "Ni", "Ni", "Ni", "Ni", "Ni"], "cartesian_positions_angstrom": [[-9.903, 0.324, -15.551], [-1.422, 3.129, -15.548], [-1.42, 0.323, -15.539], [-9.906, 3.128, -15.541], [-7.073, 0.305, -15.56], [-4.266, 3.11, -15.557], [-4.264, 0.307, -15.552], [-7.076, 3.112, -15.554], [0.004, 1.77, -14.066], [-2.845, 4.508, -14.049], [-8.488, 1.704, -14.046], [-8.476, -1.076, -14.032], [-2.858, 1.729, -14.038], [0.004, 4.539, -14.023], [-5.676, 1.68, -14.012], [-5.662, -1.126, -14.013], [-9.951, -2.43, -12.696], [-1.385, 0.375, -12.698], [-1.446, 3.168, -12.663], [-9.887, 0.362, -12.661], [-4.325, 3.07, -12.636], [-7.01, 0.265, -12.634], [-4.17, 0.262, -12.64], [-7.166, 3.068, -12.636], [-9.988, -2.171, -10.945], [-1.347, 0.634, -10.947], [-9.767, 0.363, -10.87], [-1.568, 3.167, -10.872], [-3.888, 0.126, -10.864], [-7.446, 2.932, -10.86], [-6.755, 0.096, -10.839], [-4.578, 2.901, -10.84], [-8.366, -0.98, -10.192], [-2.968, 1.824, -10.193], [-11.336, -0.876, -10.202], [-5.248, -1.005, -10.059], [-6.085, 1.8, -10.057], [-2.096, 4.777, -10.002], [-9.238, 1.972, -9.999], [-8.139, -0.944, -8.232], [-3.193, 1.86, -8.232], [0.001, 1.884, -8.238], [-4.922, -0.955, -8.149], [-6.409, 1.849, -8.146], [-9.65, 1.887, -8.126], [-1.682, 4.692, -8.129], [0.0, 5.618, -7.563], [-9.738, -0.002, -7.508], [-1.596, 2.805, -7.509], [-6.55, -0.014, -7.487], [-4.784, 2.792, -7.486], [-8.02, 2.831, -7.477], [-3.313, 0.026, -7.477], [-9.724, 0.002, -5.557], [-6.493, -0.003, -5.542], [-8.083, 2.81, -5.536], [-3.253, 0.005, -5.536], [-4.843, 2.802, -5.542], [-0.0, 0.002, -5.592], [-1.612, 2.807, -5.557], [-0.0, 1.859, -4.896], [-8.114, -0.931, -4.882], [-9.722, 1.876, -4.904], [-4.871, -0.937, -4.888], [-6.466, 1.867, -4.888], [-1.614, 4.681, -4.905], [-3.223, 1.874, -4.883], [0.0, 1.87, -2.929], [-8.097, -0.935, -2.929], [-9.716, 1.87, -2.929], [-4.858, -0.935, -2.929], [-6.478, 1.87, -2.929], [-1.619, 4.675, -2.929], [-3.239, 1.87, -2.929], [-9.716, 0.0, -2.296], [-6.478, 0.0, -2.296], [-8.097, 2.805, -2.296], [-3.239, 0.0, -2.296], [-4.858, 2.805, -2.296], [0.0, 0.0, -2.296], [-1.619, 2.805, -2.296], [-9.716, 0.0, -0.316], [-6.478, 0.0, -0.316], [-8.097, 2.805, -0.316], [-3.239, 0.0, -0.316], [-4.858, 2.805, -0.316], [0.0, 0.0, -0.316], [-1.619, 2.805, -0.316], [0.0, 1.87, 0.316], [-8.097, -0.935, 0.316], [-9.716, 1.87, 0.316], [-4.858, -0.935, 0.316], [-6.478, 1.87, 0.316], [-1.619, 4.675, 0.316], [-3.239, 1.87, 0.316], [0.0, 1.87, 2.296], [-8.097, -0.935, 2.296], [-9.716, 1.87, 2.296], [-4.858, -0.935, 2.296], [-6.478, 1.87, 2.296], [-1.619, 4.675, 2.296], [-3.239, 1.87, 2.296], [-9.716, 0.0, 2.929], [-6.478, 0.0, 2.929], [-8.097, 2.805, 2.929], [-3.239, 0.0, 2.929], [-4.858, 2.805, 2.929], [0.0, 0.0, 2.929], [-1.619, 2.805, 2.929], [-9.728, 0.014, 4.97], [-6.601, -0.032, 4.849], [-8.1, 2.765, 4.983], [-3.231, 0.029, 4.934], [-4.842, 2.842, 4.86], [0.043, 0.01, 5.009], [-1.588, 2.805, 4.96], [0.035, 1.887, 5.639], [-8.165, -0.99, 5.619], [-9.681, 1.839, 5.703], [-4.968, -0.899, 5.566], [-6.447, 1.833, 5.564], [-1.599, 4.687, 5.303], [-3.243, 1.928, 5.506], [-5.161, 2.726, 7.591], [-3.619, -0.122, 7.546], [-6.432, 0.1, 7.62], [-11.37, -0.863, 7.64], [-3.351, 1.85, 7.537], [-9.795, 1.886, 7.774], [-8.174, -0.902, 7.702], [-5.095, -1.134, 8.588], [-11.382, -2.709, 8.262], [-1.899, 4.712, 8.224], [-1.751, 2.646, 8.268], [-6.579, 1.819, 8.697], [-8.285, 2.922, 8.54], [-9.763, 0.025, 8.54], [-5.01, -1.076, 10.293], [-1.813, 4.713, 10.076], [-6.53, 1.855, 10.461], [-0.59, 0.334, 10.232], [-1.464, 3.009, 10.283], [-8.148, 2.577, 10.63], [-3.412, -0.439, 10.732], [-10.017, -0.303, 10.52], [-6.205, 0.124, 10.86], [-5.108, 2.873, 10.926], [-0.327, 1.878, 11.085], [-9.021, 2.743, 12.199], [-9.357, -0.065, 12.206], [-3.981, 2.698, 12.431], [-3.537, -0.055, 12.522], [-6.488, -0.122, 12.614], [-10.775, -1.472, 13.521], [-2.191, 1.429, 13.661], [-10.702, 1.357, 13.636], [-2.279, 4.069, 13.799], [-7.982, -1.448, 13.807], [-7.965, 1.296, 13.782], [-5.053, 1.269, 13.954], [-5.017, 4.192, 13.941], [-0.817, -0.062, 15.093], [-0.774, 2.741, 15.147], [-6.526, 2.735, 15.19], [-9.4, 2.737, 15.171], [-9.405, -0.069, 15.183], [-3.604, 2.72, 15.289], [-3.559, -0.061, 15.296], [-6.536, -0.076, 15.326], [-2.167, 4.138, 16.697], [-5.065, 4.128, 16.698], [-7.98, -1.486, 16.661], [-10.769, -1.476, 16.663], [-2.162, 1.332, 16.701], [-5.067, 1.332, 16.697], [-7.979, 1.342, 16.664], [-10.765, 1.339, 16.678], [-0.805, 2.737, 18.164], [-3.635, 2.732, 18.137], [-6.514, 2.731, 18.116], [-9.347, 2.737, 18.144], [-0.808, -0.068, 18.162], [-3.639, -0.074, 18.136], [-6.517, -0.074, 18.126], [-9.345, -0.07, 18.138], [-2.242, 4.138, 19.612], [-5.082, 4.127, 19.571], [-7.909, -1.477, 19.593], [-10.737, -1.469, 19.63], [-2.244, 1.328, 19.612], [-5.082, 1.323, 19.57], [-7.911, 1.332, 19.598], [-10.737, 1.339, 19.624]]}, "structure_relaxed_in_r2scan": {"lattice_angstrom": [[0.0, 5.61, 0.0], [-11.336, -2.805, 0.0], [0.592, -0.381, 36.607]], "species": ["Al", "Al", "Al", "Al", "Al", "Al", "Al", "Al", "Ni", "Ni", "Ni", "Ni", "Ni", "Ni", "Ni", "Ni", "Al", "Al", "Al", "Al", "Al", "Al", "Al", "Al", "O", "O", "O", "O", "O", "O", "O", "O", "Zn", "Zn", "Zn", "Zn", "Zn", "Zn", "Zn", "O", "O", "O", "O", "O", "O", "O", "Zn", "Zn", "Zn", "Zn", "Zn", "Zn", "Zn", "O", "O", "O", "O", "O", "O", "O", "Zn", "Zn", "Zn", "Zn", "Zn", "Zn", "Zn", "O", "O", "O", "O", "O", "O", "O", "Zn", "Zn", "Zn", "Zn", "Zn", "Zn", "Zn", "O", "O", "O", "O", "O", "O", "O", "Zn", "Zn", "Zn", "Zn", "Zn", "Zn", "Zn", "O", "O", "O", "O", "O", "O", "O", "Zn", "Zn", "Zn", "Zn", "Zn", "Zn", "Zn", "O", "O", "O", "O", "O", "O", "O", "Zn", "Zn", "Zn", "Zn", "Zn", "Zn", "Zn", "Zn", "Zn", "Zn", "O", "O", "O", "O", "O", "Zn", "O", "Zn", "O", "Zn", "Zn", "Al", "Al", "Al", "O", "O", "O", "O", "O", "O", "O", "Al", "Al", "Al", "Al", "Al", "Al", "Ni", "Ni", "Ni", "Ni", "Ni", "Ni", "Ni", "Ni", "Al", "Al", "Al", "Al", "Al", "Al", "Al", "Al", "Ni", "Ni", "Ni", "Ni", "Ni", "Ni", "Ni", "Ni", "Al", "Al", "Al", "Al", "Al", "Al", "Al", "Al", "Ni", "Ni", "Ni", "Ni", "Ni", "Ni", "Ni", "Ni"], "cartesian_positions_angstrom": [[-9.89, 0.327, -15.539], [-1.434, 3.133, -15.536], [-1.431, 0.327, -15.524], [-9.894, 3.132, -15.528], [-7.063, 0.306, -15.556], [-4.283, 3.117, -15.554], [-4.28, 0.307, -15.546], [-7.067, 3.118, -15.549], [0.006, 1.774, -14.073], [-2.862, 4.513, -14.051], [-8.47, 1.708, -14.043], [-8.462, -1.072, -14.037], [-2.877, 1.733, -14.045], [0.004, 4.539, -14.051], [-5.679, 1.686, -14.011], [-5.666, -1.118, -14.001], [-9.945, -2.435, -12.697], [-1.39, 0.371, -12.703], [-1.444, 3.166, -12.671], [-9.89, 0.363, -12.666], [-4.319, 3.076, -12.629], [-7.019, 0.271, -12.624], [-4.183, 0.268, -12.63], [-7.152, 3.076, -12.624], [-9.985, -2.18, -10.941], [-1.351, 0.625, -10.948], [-9.781, 0.355, -10.873], [-1.555, 3.159, -10.879], [-3.91, 0.143, -10.85], [-7.425, 2.949, -10.844], [-6.778, 0.108, -10.826], [-4.558, 2.909, -10.831], [-8.378, -0.984, -10.19], [-2.958, 1.82, -10.194], [-11.337, -0.88, -10.205], [-5.268, -1.009, -10.069], [-6.066, 1.797, -10.064], [-2.098, 4.766, -10.015], [-9.235, 1.962, -10.012], [-8.144, -0.946, -8.224], [-3.192, 1.859, -8.228], [-0.0, 1.881, -8.234], [-4.93, -0.957, -8.152], [-6.404, 1.848, -8.148], [-9.647, 1.884, -8.13], [-1.688, 4.688, -8.133], [0.0, 5.615, -7.581], [-9.74, -0.002, -7.511], [-1.597, 2.803, -7.512], [-6.551, -0.013, -7.491], [-4.783, 2.793, -7.491], [-8.017, 2.828, -7.484], [-3.318, 0.024, -7.487], [-9.725, 0.0, -5.551], [-6.494, -0.003, -5.539], [-8.082, 2.808, -5.535], [-3.255, 0.003, -5.536], [-4.842, 2.802, -5.539], [-0.001, -0.002, -5.596], [-1.612, 2.805, -5.552], [-0.001, 1.856, -4.902], [-8.114, -0.933, -4.888], [-9.722, 1.876, -4.911], [-4.872, -0.937, -4.894], [-6.465, 1.867, -4.894], [-1.615, 4.681, -4.912], [-3.223, 1.872, -4.889], [0.0, 1.87, -2.929], [-8.097, -0.935, -2.929], [-9.716, 1.87, -2.929], [-4.858, -0.935, -2.929], [-6.478, 1.87, -2.929], [-1.619, 4.675, -2.929], [-3.239, 1.87, -2.929], [-9.716, 0.0, -2.296], [-6.478, 0.0, -2.296], [-8.097, 2.805, -2.296], [-3.239, 0.0, -2.296], [-4.858, 2.805, -2.296], [0.0, 0.0, -2.296], [-1.619, 2.805, -2.296], [-9.716, 0.0, -0.316], [-6.478, 0.0, -0.316], [-8.097, 2.805, -0.316], [-3.239, 0.0, -0.316], [-4.858, 2.805, -0.316], [0.0, 0.0, -0.316], [-1.619, 2.805, -0.316], [0.0, 1.87, 0.316], [-8.097, -0.935, 0.316], [-9.716, 1.87, 0.316], [-4.858, -0.935, 0.316], [-6.478, 1.87, 0.316], [-1.619, 4.675, 0.316], [-3.239, 1.87, 0.316], [0.0, 1.87, 2.296], [-8.097, -0.935, 2.296], [-9.716, 1.87, 2.296], [-4.858, -0.935, 2.296], [-6.478, 1.87, 2.296], [-1.619, 4.675, 2.296], [-3.239, 1.87, 2.296], [-9.716, 0.0, 2.929], [-6.478, 0.0, 2.929], [-8.097, 2.805, 2.929], [-3.239, 0.0, 2.929], [-4.858, 2.805, 2.929], [0.0, 0.0, 2.929], [-1.619, 2.805, 2.929], [-9.722, 0.007, 4.964], [-6.568, -0.056, 4.857], [-8.104, 2.766, 4.96], [-3.218, 0.033, 4.914], [-4.838, 2.813, 4.84], [0.043, 0.001, 5.004], [-1.591, 2.8, 4.957], [0.036, 1.887, 5.643], [-8.147, -0.993, 5.629], [-9.67, 1.835, 5.704], [-4.938, -0.944, 5.566], [-6.451, 1.82, 5.584], [-1.602, 4.682, 5.293], [-3.252, 1.922, 5.54], [-5.151, 2.757, 7.602], [-3.583, -0.151, 7.56], [-6.461, 0.161, 7.644], [-11.366, -0.863, 7.64], [-3.34, 1.821, 7.576], [-9.778, 1.895, 7.773], [-8.178, -0.9, 7.713], [-5.108, -1.076, 8.582], [-11.364, -2.706, 8.277], [-1.874, 4.696, 8.261], [-1.744, 2.624, 8.306], [-6.56, 1.862, 8.738], [-8.265, 2.93, 8.555], [-9.758, 0.036, 8.541], [-4.996, -1.04, 10.289], [-1.784, 4.711, 10.095], [-6.529, 1.88, 10.491], [-0.564, 0.337, 10.243], [-1.448, 3.004, 10.311], [-8.147, 2.597, 10.656], [-3.39, -0.431, 10.747], [-9.996, -0.279, 10.512], [-6.193, 0.148, 10.868], [-5.095, 2.904, 10.925], [-0.292, 1.878, 11.102], [-9.05, 2.756, 12.205], [-9.346, -0.062, 12.2], [-4.0, 2.716, 12.448], [-3.523, -0.042, 12.539], [-6.481, -0.11, 12.63], [-10.801, -1.456, 13.498], [-2.192, 1.443, 13.692], [-10.706, 1.36, 13.642], [-2.27, 4.069, 13.816], [-7.996, -1.432, 13.812], [-7.988, 1.298, 13.783], [-5.042, 1.272, 13.962], [-5.001, 4.221, 13.954], [-0.807, -0.053, 15.086], [-0.766, 2.747, 15.148], [-6.53, 2.746, 15.182], [-9.408, 2.751, 15.157], [-9.418, -0.067, 15.174], [-3.609, 2.731, 15.296], [-3.551, -0.05, 15.301], [-6.547, -0.067, 15.32], [-2.147, 4.146, 16.68], [-5.061, 4.142, 16.663], [-8.004, -1.479, 16.633], [-10.77, -1.473, 16.66], [-2.138, 1.343, 16.672], [-5.074, 1.339, 16.672], [-8.004, 1.355, 16.627], [-10.762, 1.353, 16.666], [-0.803, 2.743, 18.178], [-3.634, 2.739, 18.133], [-6.52, 2.742, 18.105], [-9.347, 2.746, 18.159], [-0.805, -0.057, 18.178], [-3.637, -0.063, 18.134], [-6.524, -0.066, 18.122], [-9.344, -0.061, 18.149], [-2.25, 4.15, 19.639], [-5.083, 4.135, 19.571], [-7.901, -1.466, 19.625], [-10.736, -1.458, 19.683], [-2.254, 1.338, 19.652], [-5.086, 1.334, 19.574], [-7.902, 1.342, 19.629], [-10.735, 1.347, 19.674]]}}, {"contact_face": "(110)", "contact_strains_percent": [-0.0, -2.0], "area_angstrom2": 45.4, "formula": "Al30Ni21O45Zn39", "electron_barrier_eV": -0.12, "hole_barrier_eV": 2.62, "interface_energy_J_per_m2": -1.52, "rough_electron_barrier_at_the_opposite_face_eV": -0.73, "depth_of_the_deepest_atom_whose_bonding_differs_from_the_bulks_angstrom": 5.1, "k_mesh": [6, 4, 1], "largest_force_eV_per_angstrom": 0.125, "relaxation_settled": true, "thickest_mixed_layer_angstrom": 1.0, "contact_atoms": 51, "contact_atoms_over_3.6_angstrom_from_the_semiconductors": 32, "structure_from_the_learned_potential": {"lattice_angstrom": [[0.0, 5.61, 0.0], [-8.097, -2.805, 0.0], [1.782, -3.264, 36.088]], "species": ["Al", "Al", "Al", "Al", "Ni", "Ni", "Ni", "Ni", "Ni", "Al", "Al", "Al", "Al", "O", "O", "O", "O", "Zn", "Zn", "O", "Zn", "Zn", "Al", "O", "O", "O", "O", "O", "Zn", "Zn", "Zn", "Zn", "Zn", "O", "O", "O", "O", "O", "Zn", "Zn", "Zn", "Zn", "Zn", "O", "O", "O", "O", "O", "Zn", "Zn", "Zn", "Zn", "Zn", "O", "O", "O", "O", "O", "Zn", "Zn", "Zn", "Zn", "Zn", "O", "O", "O", "O", "O", "Zn", "Zn", "Zn", "Zn", "Zn", "O", "O", "O", "O", "O", "Zn", "Zn", "Zn", "Zn", "Zn", "Zn", "Zn", "Zn", "O", "O", "O", "O", "O", "Zn", "Zn", "Al", "O", "O", "O", "O", "O", "Al", "Al", "Al", "Al", "Ni", "Ni", "Ni", "Ni", "Al", "Al", "Al", "Al", "Ni", "Al", "Ni", "Al", "Ni", "Al", "Ni", "Al", "Ni", "Al", "Ni", "Al", "Ni", "Al", "Ni", "Al", "Ni", "Al", "Ni", "Al", "Ni", "Al", "Ni", "Al"], "cartesian_positions_angstrom": [[-1.825, 0.354, -14.593], [-1.828, 3.081, -14.54], [-5.885, 3.136, -14.446], [-5.864, 0.336, -14.439], [-3.869, -1.052, -14.447], [-3.911, 1.747, -14.411], [-7.879, 1.736, -14.366], [-7.836, -1.078, -14.328], [-1.861, 4.519, -12.729], [-3.83, 3.206, -12.499], [-3.583, 0.402, -12.482], [-7.978, 0.344, -12.432], [-0.12, 0.358, -12.412], [-4.697, 3.137, -10.915], [-4.357, 0.623, -10.903], [-7.068, 0.19, -10.813], [-7.653, -2.419, -10.694], [-1.701, 4.493, -10.387], [-6.184, 1.905, -10.257], [-1.574, 2.448, -10.295], [-5.179, -0.844, -10.061], [-3.328, 1.908, -9.914], [-0.018, 1.876, -9.88], [-1.629, 4.697, -8.363], [-6.43, 1.871, -8.269], [-4.9, -0.922, -8.159], [-8.015, -0.943, -8.126], [-3.289, 1.879, -8.0], [-1.636, 2.857, -7.543], [-8.092, 2.716, -7.569], [-3.215, -0.037, -7.525], [-4.915, 2.838, -7.437], [-6.432, 0.084, -7.43], [-6.482, 0.013, -5.51], [-3.226, -0.012, -5.57], [-4.87, 2.814, -5.502], [-0.007, -0.01, -5.615], [-1.607, 2.812, -5.587], [-0.012, 1.852, -4.899], [-4.845, -0.919, -4.876], [-6.499, 1.888, -4.87], [-1.613, 4.668, -4.887], [-3.228, 1.866, -4.905], [0.0, 1.87, -2.929], [-4.858, -0.935, -2.929], [-6.478, 1.87, -2.929], [-1.619, 4.675, -2.929], [-3.239, 1.87, -2.929], [-6.478, 0.0, -2.296], [-3.239, 0.0, -2.296], [-4.858, 2.805, -2.296], [0.0, 0.0, -2.296], [-1.619, 2.805, -2.296], [-6.478, 0.0, -0.316], [-3.239, 0.0, -0.316], [-4.858, 2.805, -0.316], [0.0, 0.0, -0.316], [-1.619, 2.805, -0.316], [0.0, 1.87, 0.316], [-4.858, -0.935, 0.316], [-6.478, 1.87, 0.316], [-1.619, 4.675, 0.316], [-3.239, 1.87, 0.316], [0.0, 1.87, 2.296], [-4.858, -0.935, 2.296], [-6.478, 1.87, 2.296], [-1.619, 4.675, 2.296], [-3.239, 1.87, 2.296], [-6.478, 0.0, 2.929], [-3.239, 0.0, 2.929], [-4.858, 2.805, 2.929], [0.0, 0.0, 2.929], [-1.619, 2.805, 2.929], [-6.466, -0.009, 4.89], [-3.263, 0.023, 4.94], [-4.852, 2.83, 4.962], [-0.021, -0.019, 4.898], [-1.591, 2.787, 4.927], [0.029, 1.876, 5.656], [-4.866, -0.902, 5.578], [-6.48, 1.849, 5.446], [-1.658, 4.653, 5.486], [-3.213, 1.888, 5.547], [-1.903, 3.088, 8.368], [-6.902, -0.189, 7.828], [-8.104, -2.517, 7.511], [-1.665, 4.829, 7.502], [-6.602, 1.779, 7.493], [-3.328, 1.995, 7.579], [-4.931, -0.847, 7.645], [-0.294, 2.472, 9.186], [-5.054, 2.842, 7.898], [-3.284, 0.119, 8.152], [-0.348, 1.343, 10.479], [-2.285, 0.648, 10.162], [-2.796, -2.149, 10.246], [-6.429, -1.421, 10.498], [-5.101, 1.439, 10.544], [-8.149, -3.24, 10.691], [-3.313, 1.899, 10.949], [-1.834, -0.892, 11.095], [-6.394, -3.049, 11.294], [-5.772, -0.087, 11.445], [-2.096, 1.317, 13.102], [-6.079, -1.556, 13.471], [-6.194, 1.277, 13.426], [-2.055, -1.477, 13.449], [-0.078, 2.683, 13.309], [-4.048, -0.123, 13.494], [-0.084, -0.092, 13.462], [-4.089, 2.68, 13.5], [-4.118, 1.275, 15.538], [-2.067, -0.098, 15.452], [-0.052, 4.069, 15.441], [-6.118, -0.128, 15.501], [-4.069, -1.529, 15.511], [-2.062, 2.66, 15.424], [-0.032, 1.294, 15.464], [-6.119, -2.933, 15.516], [-6.122, 1.276, 17.551], [-4.09, -0.126, 17.558], [-2.064, -1.529, 17.494], [-0.044, 2.684, 17.504], [-6.11, -1.528, 17.555], [-4.09, 2.68, 17.556], [-2.064, 1.28, 17.484], [-0.044, -0.129, 17.492], [-0.043, 4.089, 19.55], [-6.109, -0.125, 19.596], [-4.095, -1.528, 19.6], [-2.075, 2.685, 19.546], [-0.048, 1.27, 19.511], [-6.109, -2.931, 19.602], [-4.09, 1.279, 19.612], [-2.075, -0.123, 19.55]]}, "structure_relaxed_in_r2scan": {"lattice_angstrom": [[0.0, 5.61, 0.0], [-8.097, -2.805, 0.0], [1.835, -3.226, 36.096]], "species": ["Al", "Al", "Al", "Al", "Ni", "Ni", "Ni", "Ni", "Ni", "Al", "Al", "Al", "Al", "O", "O", "O", "O", "Zn", "Zn", "O", "Zn", "Zn", "Al", "O", "O", "O", "O", "O", "Zn", "Zn", "Zn", "Zn", "Zn", "O", "O", "O", "O", "O", "Zn", "Zn", "Zn", "Zn", "Zn", "O", "O", "O", "O", "O", "Zn", "Zn", "Zn", "Zn", "Zn", "O", "O", "O", "O", "O", "Zn", "Zn", "Zn", "Zn", "Zn", "O", "O", "O", "O", "O", "Zn", "Zn", "Zn", "Zn", "Zn", "O", "O", "O", "O", "O", "Zn", "Zn", "Zn", "Zn", "Zn", "Zn", "Zn", "Zn", "O", "O", "O", "O", "O", "Zn", "Zn", "Al", "O", "O", "O", "O", "O", "Al", "Al", "Al", "Al", "Ni", "Ni", "Ni", "Ni", "Al", "Al", "Al", "Al", "Ni", "Al", "Ni", "Al", "Ni", "Al", "Ni", "Al", "Ni", "Al", "Ni", "Al", "Ni", "Al", "Ni", "Al", "Ni", "Al", "Ni", "Al", "Ni", "Al", "Ni", "Al"], "cartesian_positions_angstrom": [[-1.844, 0.33, -14.588], [-1.842, 3.061, -14.546], [-5.903, 3.118, -14.446], [-5.881, 0.319, -14.44], [-3.875, -1.07, -14.475], [-3.919, 1.727, -14.435], [-7.907, 1.728, -14.401], [-7.858, -1.098, -14.351], [-1.868, 4.477, -12.716], [-3.87, 3.183, -12.525], [-3.601, 0.37, -12.508], [-7.942, 0.339, -12.464], [-0.13, 0.341, -12.425], [-4.721, 3.119, -10.923], [-4.316, 0.598, -10.904], [-7.065, 0.196, -10.817], [-7.685, -2.415, -10.694], [-1.694, 4.51, -10.389], [-6.211, 1.914, -10.257], [-1.587, 2.486, -10.225], [-5.163, -0.848, -10.07], [-3.34, 1.914, -9.92], [-0.023, 1.892, -9.888], [-1.623, 4.718, -8.37], [-6.426, 1.876, -8.268], [-4.888, -0.922, -8.164], [-7.988, -0.938, -8.136], [-3.297, 1.882, -7.997], [-1.629, 2.862, -7.574], [-8.089, 2.731, -7.571], [-3.208, -0.03, -7.526], [-4.912, 2.843, -7.432], [-6.418, 0.087, -7.431], [-6.478, 0.016, -5.507], [-3.224, -0.011, -5.562], [-4.869, 2.818, -5.494], [-0.004, -0.006, -5.61], [-1.603, 2.816, -5.601], [-0.012, 1.859, -4.908], [-4.843, -0.915, -4.88], [-6.497, 1.892, -4.876], [-1.61, 4.668, -4.896], [-3.221, 1.871, -4.916], [0.0, 1.87, -2.929], [-4.858, -0.935, -2.929], [-6.478, 1.87, -2.929], [-1.619, 4.675, -2.929], [-3.239, 1.87, -2.929], [-6.478, 0.0, -2.296], [-3.239, 0.0, -2.296], [-4.858, 2.805, -2.296], [0.0, 0.0, -2.296], [-1.619, 2.805, -2.296], [-6.478, 0.0, -0.316], [-3.239, 0.0, -0.316], [-4.858, 2.805, -0.316], [0.0, 0.0, -0.316], [-1.619, 2.805, -0.316], [0.0, 1.87, 0.316], [-4.858, -0.935, 0.316], [-6.478, 1.87, 0.316], [-1.619, 4.675, 0.316], [-3.239, 1.87, 0.316], [0.0, 1.87, 2.296], [-4.858, -0.935, 2.296], [-6.478, 1.87, 2.296], [-1.619, 4.675, 2.296], [-3.239, 1.87, 2.296], [-6.478, 0.0, 2.929], [-3.239, 0.0, 2.929], [-4.858, 2.805, 2.929], [0.0, 0.0, 2.929], [-1.619, 2.805, 2.929], [-6.479, 0.017, 4.884], [-3.269, 0.008, 4.926], [-4.876, 2.824, 4.957], [-0.046, -0.011, 4.874], [-1.604, 2.784, 4.917], [0.016, 1.858, 5.659], [-4.885, -0.897, 5.568], [-6.53, 1.876, 5.492], [-1.653, 4.651, 5.523], [-3.224, 1.878, 5.542], [-1.904, 3.037, 8.361], [-6.886, -0.144, 7.785], [-8.194, -2.438, 7.69], [-1.68, 4.794, 7.52], [-6.663, 1.831, 7.552], [-3.361, 1.965, 7.549], [-4.959, -0.862, 7.627], [-0.352, 2.103, 9.06], [-5.057, 2.824, 7.887], [-3.318, 0.085, 8.211], [-0.219, 1.429, 10.659], [-2.636, 0.422, 10.07], [-2.692, -2.276, 10.221], [-6.4, -1.386, 10.554], [-5.153, 1.471, 10.503], [-8.19, -3.196, 10.662], [-3.321, 1.818, 10.915], [-1.89, -0.891, 11.066], [-6.407, -3.065, 11.294], [-5.701, -0.051, 11.494], [-1.995, 1.335, 12.95], [-6.016, -1.552, 13.492], [-6.155, 1.313, 13.427], [-2.017, -1.462, 13.446], [-0.025, 2.703, 13.305], [-3.974, -0.085, 13.489], [-0.048, -0.084, 13.466], [-4.02, 2.678, 13.486], [-4.104, 1.288, 15.538], [-2.026, -0.066, 15.431], [-0.021, 4.082, 15.425], [-6.075, -0.112, 15.488], [-4.015, -1.509, 15.497], [-2.025, 2.659, 15.387], [0.022, 1.317, 15.436], [-6.079, -2.915, 15.511], [-6.099, 1.294, 17.543], [-4.054, -0.11, 17.562], [-2.019, -1.516, 17.446], [-0.008, 2.695, 17.493], [-6.071, -1.514, 17.549], [-4.054, 2.697, 17.559], [-2.03, 1.3, 17.479], [-0.013, -0.106, 17.483], [-0.012, 4.106, 19.536], [-6.076, -0.104, 19.592], [-4.082, -1.508, 19.617], [-2.047, 2.707, 19.537], [-0.019, 1.285, 19.524], [-6.073, -2.918, 19.602], [-4.047, 1.297, 19.626], [-2.05, -0.113, 19.536]]}}, {"contact_face": "(210)", "contact_strains_percent": [1.2, -2.0], "area_angstrom2": 36.3, "formula": "Al22Ni18O36Zn34", "electron_barrier_eV": -0.95, "hole_barrier_eV": 3.45, "interface_energy_J_per_m2": -0.28, "rough_electron_barrier_at_the_opposite_face_eV": 0.25, "depth_of_the_deepest_atom_whose_bonding_differs_from_the_bulks_angstrom": 5.5, "k_mesh": [6, 4, 1], "largest_force_eV_per_angstrom": 0.063, "relaxation_settled": true, "thickest_mixed_layer_angstrom": 1.2, "contact_atoms": 40, "contact_atoms_over_3.6_angstrom_from_the_semiconductors": 26, "structure_from_the_learned_potential": {"lattice_angstrom": [[0.0, 5.61, 0.0], [-6.478, 0.0, 0.0], [-0.345, -1.762, 37.186]], "species": ["Ni", "Ni", "Al", "Al", "Ni", "Ni", "Al", "Al", "Ni", "Ni", "Al", "Al", "Al", "O", "O", "O", "O", "Zn", "Zn", "Zn", "O", "O", "O", "O", "Zn", "Zn", "Zn", "Zn", "O", "O", "O", "O", "Zn", "Zn", "Zn", "Zn", "O", "O", "O", "O", "Zn", "Zn", "Zn", "Zn", "O", "O", "O", "O", "Zn", "Zn", "Zn", "Zn", "O", "O", "O", "O", "Zn", "Zn", "Zn", "Zn", "O", "O", "O", "O", "Zn", "Zn", "Zn", "Zn", "Zn", "Zn", "O", "O", "O", "Zn", "O", "Zn", "Al", "Zn", "O", "O", "O", "O", "Zn", "Zn", "Al", "Al", "Ni", "Ni", "Al", "Al", "Ni", "Ni", "Al", "Al", "Ni", "Ni", "Al", "Al", "Ni", "Ni", "Al", "Al", "Ni", "Ni", "Al", "Al", "Ni", "Ni", "Al", "Al"], "cartesian_positions_angstrom": [[-0.679, 1.363, -15.792], [-0.678, 4.172, -15.794], [-2.681, 2.766, -15.218], [-2.636, -0.035, -15.173], [-4.598, 4.208, -14.311], [-4.6, 1.323, -14.317], [-0.045, 2.765, -13.825], [-0.087, -0.038, -13.705], [-2.001, 1.444, -13.387], [-2.0, 4.097, -13.403], [-3.941, 2.774, -12.536], [-3.541, -0.033, -12.476], [-1.62, 4.667, -10.071], [-4.707, 2.746, -10.856], [-3.202, 5.478, -10.627], [-0.143, 5.526, -10.528], [-1.567, 2.956, -10.426], [0.02, 1.844, -10.245], [-4.989, 4.573, -10.064], [-3.105, 1.845, -10.027], [-6.432, 1.881, -8.212], [-4.87, 4.643, -8.128], [-3.227, 1.85, -8.1], [-1.661, 4.72, -8.257], [-1.57, 2.805, -7.549], [-0.006, 0.034, -7.534], [-3.276, 5.594, -7.466], [-4.856, 2.777, -7.467], [-3.24, -0.003, -5.525], [-4.856, 2.803, -5.518], [-0.011, 0.002, -5.575], [-1.609, 2.815, -5.584], [-4.874, 4.678, -4.893], [-0.007, 1.866, -4.895], [-1.616, 4.669, -4.892], [-3.221, 1.878, -4.897], [-4.858, 4.675, -2.929], [0.0, 1.87, -2.929], [-1.619, 4.675, -2.929], [-3.239, 1.87, -2.929], [-3.239, 0.0, -2.296], [-4.858, 2.805, -2.296], [0.0, 0.0, -2.296], [-1.619, 2.805, -2.296], [-3.239, 0.0, -0.316], [-4.858, 2.805, -0.316], [0.0, 0.0, -0.316], [-1.619, 2.805, -0.316], [-4.858, 4.675, 0.316], [0.0, 1.87, 0.316], [-1.619, 4.675, 0.316], [-3.239, 1.87, 0.316], [-4.858, 4.675, 2.296], [0.0, 1.87, 2.296], [-1.619, 4.675, 2.296], [-3.239, 1.87, 2.296], [-3.239, 0.0, 2.929], [-4.858, 2.805, 2.929], [0.0, 0.0, 2.929], [-1.619, 2.805, 2.929], [-3.224, -0.004, 4.933], [-4.864, 2.817, 4.97], [0.052, 0.003, 4.905], [-1.678, 2.777, 4.906], [-4.813, 4.678, 5.616], [-0.03, 1.886, 5.265], [-1.595, 4.692, 5.701], [-3.279, 1.83, 5.619], [-0.316, 0.084, 7.726], [-1.701, 3.223, 7.68], [-4.992, 4.778, 7.638], [-3.34, 2.011, 7.654], [-0.246, 2.005, 8.334], [-3.518, 0.193, 8.402], [-1.708, 4.913, 8.893], [-4.909, 2.948, 8.443], [-1.977, 5.126, 10.583], [-0.423, 2.307, 10.352], [-3.741, 5.403, 10.472], [-4.977, 2.618, 10.465], [-1.373, 3.701, 11.39], [-1.219, 0.877, 11.392], [-4.298, 1.203, 11.731], [-4.445, 3.946, 11.781], [-1.791, 1.014, 13.086], [-1.826, 3.761, 13.109], [-3.716, 5.229, 13.72], [-3.728, 2.413, 13.748], [-5.654, 1.005, 14.324], [-5.655, 3.823, 14.334], [-1.104, 2.402, 14.912], [-1.124, 5.21, 14.91], [-3.062, 3.818, 15.656], [-3.058, 1.009, 15.656], [-5.001, 2.411, 16.26], [-5.004, 5.22, 16.27], [-0.446, 1.006, 16.914], [-0.447, 3.812, 16.913], [-2.367, 5.214, 17.553], [-2.364, 2.409, 17.553], [-4.325, 1.009, 18.189], [-4.327, 3.812, 18.184], [-6.249, 5.213, 18.864], [-6.249, 2.41, 18.864], [-1.71, 1.006, 19.481], [-1.711, 3.811, 19.482], [-3.674, 5.209, 20.1], [-3.674, 2.413, 20.102], [-5.577, 1.006, 20.82], [-5.58, 3.811, 20.824]]}, "structure_relaxed_in_r2scan": {"lattice_angstrom": [[0.0, 5.61, 0.0], [-6.478, 0.0, 0.0], [-0.303, -1.762, 37.174]], "species": ["Ni", "Ni", "Al", "Al", "Ni", "Ni", "Al", "Al", "Ni", "Ni", "Al", "Al", "Al", "O", "O", "O", "O", "Zn", "Zn", "Zn", "O", "O", "O", "O", "Zn", "Zn", "Zn", "Zn", "O", "O", "O", "O", "Zn", "Zn", "Zn", "Zn", "O", "O", "O", "O", "Zn", "Zn", "Zn", "Zn", "O", "O", "O", "O", "Zn", "Zn", "Zn", "Zn", "O", "O", "O", "O", "Zn", "Zn", "Zn", "Zn", "O", "O", "O", "O", "Zn", "Zn", "Zn", "Zn", "Zn", "Zn", "O", "O", "O", "Zn", "O", "Zn", "Al", "Zn", "O", "O", "O", "O", "Zn", "Zn", "Al", "Al", "Ni", "Ni", "Al", "Al", "Ni", "Ni", "Al", "Al", "Ni", "Ni", "Al", "Al", "Ni", "Ni", "Al", "Al", "Ni", "Ni", "Al", "Al", "Ni", "Ni", "Al", "Al"], "cartesian_positions_angstrom": [[-0.738, 1.372, -15.754], [-0.736, 4.17, -15.76], [-2.729, 2.768, -15.226], [-2.678, -0.03, -15.187], [-4.599, 4.225, -14.311], [-4.6, 1.319, -14.325], [-0.031, 2.771, -13.805], [-0.095, -0.031, -13.711], [-1.986, 1.463, -13.372], [-1.987, 4.087, -13.401], [-3.911, 2.773, -12.544], [-3.498, -0.033, -12.486], [-1.619, 4.668, -10.073], [-4.696, 2.736, -10.851], [-3.214, 5.469, -10.61], [-0.124, 5.518, -10.463], [-1.553, 2.945, -10.309], [0.032, 1.839, -10.264], [-4.975, 4.552, -10.044], [-3.103, 1.829, -10.03], [-6.416, 1.881, -8.18], [-4.869, 4.637, -8.091], [-3.229, 1.849, -8.078], [-1.668, 4.739, -8.241], [-1.565, 2.814, -7.596], [-0.01, 0.033, -7.552], [-3.276, 5.598, -7.467], [-4.847, 2.774, -7.46], [-3.239, -0.004, -5.507], [-4.852, 2.801, -5.492], [-0.012, 0.001, -5.563], [-1.606, 2.816, -5.59], [-4.875, 4.681, -4.906], [-0.009, 1.867, -4.913], [-1.614, 4.665, -4.908], [-3.211, 1.881, -4.913], [-4.858, 4.675, -2.929], [0.0, 1.87, -2.929], [-1.619, 4.675, -2.929], [-3.239, 1.87, -2.929], [-3.239, 0.0, -2.296], [-4.858, 2.805, -2.296], [0.0, 0.0, -2.296], [-1.619, 2.805, -2.296], [-3.239, 0.0, -0.316], [-4.858, 2.805, -0.316], [0.0, 0.0, -0.316], [-1.619, 2.805, -0.316], [-4.858, 4.675, 0.316], [0.0, 1.87, 0.316], [-1.619, 4.675, 0.316], [-3.239, 1.87, 0.316], [-4.858, 4.675, 2.296], [0.0, 1.87, 2.296], [-1.619, 4.675, 2.296], [-3.239, 1.87, 2.296], [-3.239, 0.0, 2.929], [-4.858, 2.805, 2.929], [0.0, 0.0, 2.929], [-1.619, 2.805, 2.929], [-3.223, -0.004, 4.937], [-4.872, 2.814, 4.956], [0.042, 0.004, 4.905], [-1.684, 2.777, 4.893], [-4.82, 4.676, 5.629], [-0.037, 1.89, 5.306], [-1.598, 4.679, 5.676], [-3.282, 1.838, 5.635], [-0.282, 0.11, 7.768], [-1.697, 3.218, 7.709], [-4.991, 4.784, 7.63], [-3.345, 2.018, 7.655], [-0.241, 2.019, 8.33], [-3.548, 0.224, 8.45], [-1.704, 4.926, 8.861], [-4.902, 2.964, 8.471], [-1.987, 5.122, 10.577], [-0.408, 2.304, 10.392], [-3.746, 5.404, 10.42], [-4.964, 2.613, 10.446], [-1.371, 3.706, 11.376], [-1.228, 0.869, 11.38], [-4.298, 1.172, 11.748], [-4.427, 3.917, 11.802], [-1.796, 1.008, 13.099], [-1.829, 3.764, 13.117], [-3.734, 5.231, 13.68], [-3.742, 2.411, 13.72], [-5.663, 1.005, 14.341], [-5.665, 3.829, 14.347], [-1.105, 2.402, 14.92], [-1.128, 5.211, 14.924], [-3.045, 3.816, 15.637], [-3.043, 1.008, 15.638], [-4.96, 2.414, 16.213], [-4.954, 5.22, 16.231], [-0.423, 1.008, 16.913], [-0.424, 3.813, 16.912], [-2.353, 5.216, 17.535], [-2.353, 2.41, 17.536], [-4.328, 1.013, 18.175], [-4.327, 3.811, 18.174], [-6.26, 5.215, 18.882], [-6.261, 2.413, 18.887], [-1.718, 1.009, 19.47], [-1.719, 3.814, 19.474], [-3.695, 5.211, 20.079], [-3.693, 2.416, 20.086], [-5.581, 1.008, 20.82], [-5.587, 3.814, 20.822]]}}], "notes_on_the_results": {"notes": ["in cells 1, 2 and 4 one or more of the contact's atoms have at least four O neighbours, as in their oxide, which the mixed layer's thickness can miss; the barrier is that of this reacted interface", "in cells 1, 2 and 3 the two interfaces together hold much more O than the semiconductor's formula gives, as the search could add and remove atoms; a real contact with less O to draw on could have another barrier", "at electron barriers under 0.37 eV the Fermi level is inside r²SCAN's own conduction band, whose electrons may hold the barrier up", "a negative interface energy may mean that the two crystals gain by reacting, or may come from where a free chemical potential was put in its range. The barrier is that of the arrangements found, and another search could give a different one", "the search could add or remove atoms at the chemical potentials given, as if from a reservoir, and the interface energy includes what that gained; had the two crystals been their only source, with pure elements left over, the same cells would give 1.02 J/m², or less if those elements reacted in turn"]}, "run_times": ["structure search with the learned potential PET-MAD, 5 runs (110 to 193 atoms): 397 to 789 s each on 16 vCPUs (AMD EPYC, Intel Xeon).", "r²SCAN relaxation in our DFT code, 4 runs (110 to 193 atoms): 63 to 645 s each on 16 vCPUs (AMD EPYC, Intel Xeon).", "r²SCAN single point in our DFT code (150 atoms): 556 s on 16 vCPUs (AMD EPYC).", "r²SCAN single point in our DFT code, 3 runs (110 to 193 atoms): 110 to 212 s each on 16 vCPUs (AMD EPYC, Intel Xeon)."]}